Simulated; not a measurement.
{"formula": "TbFeO3", "space_group": "Pnma", "property": "surface energy and band edges", "of": {"face": "(0 1 0)", "terminations": ["TbO, with O at 1.48 Å beneath it as cut", "O, with Fe at 0.43 Å beneath it as cut"]}, "method": {"name": "r²SCAN+U (U = 2.5 eV on Fe) on a slab", "program": "our DFT code"}, "notes": ["The cut breaks 20.2 Tb–O (2.29 to 2.70 Å) and 6.7 Fe–O (2.01 Å) bonds per nm², for the two new faces together.", "The slab's two sides differ, so its energy and stress are their means, and any pair of numbers is in the order of the terminations.", "With a U, the d or f electrons at a face may have several states, and no other was sought.", "The slab is bare and stoichiometric. A learned potential (PET-OMat) chose its cut.", "The remaining notes are on the crystal's structure and ground state.", "Tb is calculated as trivalent, with its 4f electrons held in the core, so their moment and levels are left out. Its PAW file is pslibrary's, regenerated with an added f projector that was set by agreement with VASP.", "Tb's filled 4f level can really lie above the anions' bands, and narrow the gap greatly.", "In our tests on oxides, the gap in r²SCAN with a U missed measured ones by 0.5 eV on average, and was about as often too wide as too narrow.", "r²SCAN+U can choose the wrong magnetic order, or give one to a crystal that really has none."], "caution": "Some of these results are doubtful; see the notes after them.", "values": {"mean_surface_energy_J_per_m2": null, "ionisation_energy_eV": null, "electron_affinity_eV": null}, "structure": {"cell": {"a": 5.61, "b": 7.638, "c": 5.297}, "sites": [["Tb", "4c", 0.0681, 0.25, 0.4812], ["Fe", "4a", 0, 0, 0], ["O", "4c", 0.462, 0.25, 0.6096], ["O", "8d", 0.1967, 0.5566, 0.6942]], "relaxed_in": "r²SCAN+U (U = 2.5 eV on Fe)", "starting_structure": "a measured one from the Crystallography Open Database", "slab": {"atoms": 60, "thickness_A": 22.9, "surface_cell": {"a": 5.3, "b": 5.61, "gamma": 90.0}}}, "ground_state": {"method": "r²SCAN+U", "program": "our DFT code", "energy_above_hull_meV_per_atom": 0, "magnetic_order_without_4f_moments": "antiferromagnetic"}, "notes_on_the_results": {"notes": ["As cut, the slab has an electric field inside, from a polar cut or from charge that passes between its sides, and it wasn't relaxed. Another termination of this face needn't have one. Such a field tilts a slab's levels, and makes its energy depend on its thickness. So its figures are unreliable, and none is given as a value."], "on_the_method": {"known_error": "None applies, since it gives no value."}}, "run_times": {"this_property": ["The learned potential PET-OMat, first guess at the structure, which DFT may not use (20 atoms): 10 s on 4 vCPUs (Intel Xeon).", "The learned potential PET-OMat, screening and relaxations of candidate slabs, 5 runs: from 99 s (at most 96 atoms, 1 face) to 4.1 min (at most 96 atoms, 11 faces) on 16 vCPUs (AMD EPYC), summing to 13 min.", "Our DFT code, r²SCAN+U relaxation in a fixed cell, 2 runs (40 atoms, spin-polarised, cell with vacuum, 5 steps): 5 s (9 k-points) and 6 s (12 k-points) on one H100 GPU.", "Our DFT code, r²SCAN+U single point, 3 runs (spin-polarised): from 16 s (20 atoms, 60 k-points) to 93 s (40 atoms, 12 k-points, cell with vacuum) on 4 vCPUs, summing to 2.8 min.", "Our DFT code, r²SCAN+U single point (40 atoms, 12 k-points, spin-polarised, cell with vacuum): 31 s on 16 vCPUs (AMD EPYC).", "Our DFT code, r²SCAN+U relaxation in a fixed cell, 4 runs (spin-polarised, cell with vacuum): from 77 s (60 atoms, 9 k-points, 6 steps) to 12 min (120 atoms, 12 k-points, 7 steps) on 16 vCPUs (AMD EPYC), summing to 19 min.", "Our DFT code, r²SCAN+U single point, 14 runs (spin-polarised): from 12 s (20 atoms, 4×4×4 k-mesh) to 28 min (60 atoms, 110 k-points, cell with vacuum) on 16 vCPUs, summing to 57 min.", "Our DFT code, r²SCAN+U single point with band energies, 3 runs (spin-polarised, cell with vacuum): from 2.0 min (60 atoms, 12 k-points, bands at 22 k-points) to 11 min (120 atoms, 15 k-points, bands at 22 k-points) on 16 vCPUs (AMD EPYC), summing to 16 min.", "Our DFT code, r²SCAN+U single point with band energies (20 atoms, 32 k-points, bands at 1 k-point, spin-polarised): 19 s on 4 vCPUs (AMD EPYC).", "Our DFT code, HSE06 single point with band energies (20 atoms, 32 k-points, bands at 1 k-point, spin-polarised): 1.9 min on 16 vCPUs (AMD EPYC).", "Our DFT code, HSE06 single point, 2 runs (40 atoms, 6 k-points, spin-polarised, cell with vacuum): 27 to 37 min each on 16 vCPUs (AMD EPYC).", "Our DFT code, HSE06 single point (80 atoms, 6 k-points, spin-polarised, cell with vacuum): 1.9 h on 32 vCPUs (AMD EPYC).", "Our DFT code, HSE06 single point, with its SCF unconverged (80 atoms, 6 k-points, spin-polarised, cell with vacuum): 18 min on 32 vCPUs (AMD EPYC).", "Together these used 118 vCPU-hours and 11 s of an H100.", "These runs were for 4 cuts of its faces together."]}}